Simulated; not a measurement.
{"formula": "NaBaAlS3", "space_group": "Pnma", "property": "orbital make-up of the electronic states", "method": {"name": "r²SCAN, with Löwdin's projections of the states", "program": "our DFT code", "known_error": "In our tests on 61 crystals, our DFT code and VASP agreed within 0.05 eV on a centre and 1 point on a share nine times in ten, but another choice of orbitals often changes a share by 10 to 60% of itself, and typically moves a centre by 0.1 eV, or by 0.3 for an early metal's d and 0.7 for a metal's p."}, "notes": ["Our DFT code projects the states on free atoms' orbitals, made orthogonal by Löwdin's method, and our own script averages over energy, so counts and shares are approximate.", "A shell's centre is the mean energy of the middle 80% of its filled states, over all its element's atoms, and its marks are the means around their 10% and 90% points. Its count includes its share of the bonds, so a formally empty shell has one too.", "Energies are from the valence-band top, and states are counted down to −17 eV. A shell may have gaps between its marks, so its centre is a mean and needn't be a level. Weight in a distant band can pull a mark far out, and the centre too.", "The shares of the highest filled and the lowest empty state are means over any states that are degenerate with them. Those within 0.3 eV can differ, since a flatter band nearby can outweigh that state.", "The rest of the states lies in shells that aren't named, such as most elements' outer s, or in no orbital, as between the atoms. Most metals' empty p shells aren't projected on, so their neighbours' counts and shares take in part of that weight.", "The empty d shell of Ba is projected on for the shares, and not for the counts.", "The d shell of Ba is wide enough to take in part of the neighbours' states, so its weight in the filled states can be too high.", "These states are calculated without spin–orbit coupling, which would split Ba 5p.", "The remaining notes are on the crystal's structure and ground state.", "The gap in r²SCAN is typically 20 to 30% too narrow, by our tests."], "caution": "The crystal's structure or ground state is in some doubt; see the notes after the results.", "values": {"filled_shells": {"Ba 5p": {"electrons_per_atom": 6.0, "centre_eV": -12.03, "lower_mark_eV": -12.7, "upper_mark_eV": -11.0}, "Al 3p": {"electrons_per_atom": 1.7, "centre_eV": null, "lower_mark_eV": null, "upper_mark_eV": -2.0}, "S 3p": {"electrons_per_atom": 5.1, "centre_eV": -1.76, "lower_mark_eV": -3.9, "upper_mark_eV": -0.7}}, "shares_within_0.3_eV_of_the_valence_band_top_percent": {"S 3p": 90, "Ba 5d": 6, "Al 3p": 1, "the rest": 3}, "shares_within_0.3_eV_of_the_conduction_band_bottom_percent": {"Ba 5d": 75, "S 3p": 4, "Al 3p": 3, "the rest": 17}, "shares_of_the_highest_filled_state_percent": {"S 3p": 94, "Ba 5d": 3, "the rest": 3}, "shares_of_the_lowest_empty_state_percent": {"Ba 5d": 78, "Al 3p": 3, "S 3p": 1, "the rest": 18}}, "structure": {"cell": {"a": 19.763, "b": 8.845, "c": 6.887}, "sites": [["Na", "4a", 0, 0, 0], ["Na", "4c", 0.102, 0.25, 0.3246], ["Ba", "8d", 0.169, 0.5104, 0.7361], ["Al", "4c", 0.3133, 0.25, 0.749], ["Al", "4c", 0.457, 0.25, 0.8924], ["S", "4c", 0.0572, 0.25, 0.7518], ["S", "4c", 0.2422, 0.25, 0.9973], ["S", "4c", 0.2488, 0.25, 0.4878], ["S", "4c", 0.4543, 0.25, 0.2169], ["S", "8d", 0.1108, 0.5575, 0.2697]], "relaxed_in": "r²SCAN", "starting_structure": "a measured one from the Crystallography Open Database"}, "ground_state": {"method": "r²SCAN", "program": "our DFT code", "energy_above_hull_meV_per_atom": 0, "magnetic_order": "none"}, "notes_on_the_results": {"notes": ["Part of Al 3p lies far down, among the s bands, which pull its lower mark down to −12.6 eV, and can pull its centre too, which comes out at −6.33 eV, so neither is given as a value.", "The highest energy at which Ba 5p holds most of the states is −11.83 eV, with no empty range between that and the next filled states.", "The remaining notes are on the crystal's structure and ground state.", "The crystal's relaxation moved far from the starting structure."]}, "run_times": {"this_property": ["Our DFT code, r²SCAN single point with density of states, 2 runs (48 atoms, 36 k-points, 168-point k-mesh for the density of states): 2.2 to 2.3 min each on 16 vCPUs (AMD EPYC).", "Of these, the runs added for the analysis of the shells (methods run: r²SCAN) used 36 vCPU-minutes.", "Of these, the runs added for the analysis of the band edges (methods run: r²SCAN) used 37 vCPU-minutes.", "A calculation may also rest on runs that weren't added for it."]}}